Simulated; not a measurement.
{"material": "amorphous Ba₀.₆Zr₀.₄O₁.₄ on GaN", "family": "amorphous insulators on GaN and silicon carbide", "design": {"channel": "GaN", "host": "Ba", "guest": "Zr", "share": 0.4, "nitrogen": 0}, "what": "one cell of amorphous Ba₀.₆Zr₀.₄O₁.₄", "formula": "Ba24Zr16O56", "method": "Quenched from the melt with the learned potential PET-MAD, which also gave the vibrations, and relaxed with its cell in r²SCAN (our DFT code). The gap with vibrations is from one snapshot, so its difference from the gap at rest is noisy. A gap is at Γ. It passes over one filled level for every 20 anions, and up to as many empty ones that are spread over fewer than ten atoms. The optical permittivity is from r²SCAN in VASP.", "check_against_measurements": {"summary": "Barriers for holes were compared with 18 photoemission values from three groups, mostly of simple oxides on GaN. A change of insulator within one group's values was 0.63 eV off, against 1.03 eV for predicting no change, but among the metal oxides alone it was hardly better than predicting no change. Barriers for electrons failed the same check (1.6 eV off, no better than no change), and oxynitrides, the interface's own dipole and the other properties are unchecked.", "properties": {"barrier for holes": {"bar": "missed, with an error in a change of 0.63 eV, where 0.5 was allowed and predicting no change gives 1.03", "least_change_taken_as_resolved": "0.65 eV"}}, "failed": {"barrier for electrons": "an error in a change of 1.63 eV, against a bar of 0.50 and 1.60 for predicting no change"}}, "known_limit": "Against 12 measured cases on GaN and SiC, ten of this method's conduction edges were within about 0.8 eV, as often high as low. MgO's was about 3 eV too low, and that of an oxide of Al and Ti 1.5 eV too high. So a change in the barrier for electrons between insulators was no better than predicting none.", "caveats": ["By our own rule, a cell is partly crystallised if its cations' strongest Bragg peak is over half a perfect crystal's. Glassy ones have 0.15 to 0.4 of it, and some lie between.", "The hybrid's gaps of these glasses can miss those of real films by about 2 eV either way. Silica's is 9.9 eV against a measured 8.9 (Afanas'ev and Stesmans, 2000), and MgO's barriers on GaN are 2.3 eV for holes and 0.1 for electrons, against a measured 1.2 and 2.8 (Supardan and colleagues, 2019)."], "quench_ps": 14.1, "partly_crystallised": false, "density_g_cm3": 4.99, "optical_permittivity_zz": 3.542, "gap_ev": {"r2scan": 3.655, "hse06": 4.586, "dielectric_dependent_pbe0": 5.598, "dielectric_dependent_pbe0_with_vibrations": 5.312}, "cations": {"Ba": {"anions_around": 5.5, "median_bond_angstrom": 2.689}, "Zr": {"anions_around": 5.125, "median_bond_angstrom": 2.057}}, "largest_force_left_ev_angstrom": 0.053, "structure_from_learned_potential": {"lattice_angstrom": [[12.384, 0.0, 0.0], [0.0, 12.384, 0.0], [0.0, 0.0, 12.384]], "sites_fractional": [["Zr", 0.1523, 0.2259, 0.5467], ["Ba", 0.9489, 0.7883, 0.789], ["O", 0.1205, 0.5164, 0.5263], ["Ba", 0.7312, 0.5428, 0.6792], ["O", 0.2615, 0.5095, 0.7484], ["O", 0.0097, 0.1837, 0.9416], ["O", 0.4032, 0.2941, 0.1232], ["Ba", 0.6261, 0.2915, 0.0249], ["O", 0.091, 0.316, 0.6673], ["Zr", 0.441, 0.3048, 0.2761], ["O", 0.9336, 0.5055, 0.6381], ["O", 0.9001, 0.9068, 0.5012], ["Ba", 0.272, 0.968, 0.7124], ["Zr", 0.6476, 0.8026, 0.8013], ["O", 0.9886, 0.0249, 0.3254], ["O", 0.0161, 0.224, 0.1948], ["O", 0.1931, 0.0708, 0.5512], ["O", 0.7693, 0.5867, 0.1195], ["O", 0.2597, 0.095, 0.8641], ["Zr", 0.9735, 0.8471, 0.3389], ["Ba", 0.8373, 0.7996, 0.0862], ["O", 0.5652, 0.8841, 0.6815], ["Ba", 0.7588, 0.743, 0.4692], ["O", 0.2695, 0.0003, 0.1005], ["Ba", 0.1236, 0.9985, 0.9753], ["O", 0.8206, 0.8477, 0.289], ["Zr", 0.1227, 0.7067, 0.0879], ["O", 0.9705, 0.6887, 0.4197], ["O", 0.9879, 0.1479, 0.5277], ["Zr", 0.5013, 0.9101, 0.4122], ["Ba", 0.363, 0.4587, 0.5485], ["Zr", 0.9545, 0.5318, 0.4741], ["Zr", 0.4603, 0.7625, 0.6137], ["Ba", 0.349, 0.5114, 0.0891], ["O", 0.2987, 0.2694, 0.6029], ["O", 0.5515, 0.6697, 0.7052], ["O", 0.0703, 0.9205, 0.6792], ["Ba", 0.7911, 0.4249, 0.2486], ["O", 0.3585, 0.4376, 0.323], ["O", 0.0383, 0.4319, 0.8388], ["O", 0.1021, 0.6537, 0.7375], ["Ba", 0.7314, 0.9995, 0.6145], ["Ba", 0.1418, 0.4088, 0.2688], ["Ba", 0.3993, 0.8274, 0.058], ["O", 0.7242, 0.3714, 0.8016], ["O", 0.5216, 0.6768, 0.1455], ["O", 0.3244, 0.7666, 0.7207], ["Ba", 0.9177, 0.274, 0.7792], ["O", 0.8307, 0.3175, 0.0616], ["O", 0.3617, 0.6254, 0.9259], ["O", 0.62, 0.0126, 0.4333], ["O", 0.3958, 0.9183, 0.532], ["O", 0.5516, 0.7672, 0.4614], ["Zr", 0.248, 0.6704, 0.8238], ["Ba", 0.6922, 0.3175, 0.4742], ["Zr", 0.6102, 0.2727, 0.7482], ["O", 0.0365, 0.8052, 0.193], ["O", 0.4268, 0.8878, 0.2768], ["O", 0.6117, 0.0822, 0.0767], ["O", 0.766, 0.7566, 0.6949], ["O", 0.6884, 0.1438, 0.8487], ["Ba", 0.1699, 0.7237, 0.5428], ["Zr", 0.921, 0.188, 0.0691], ["Ba", 0.2468, 0.2891, 0.818], ["Ba", 0.9422, 0.504, 0.9963], ["Zr", 0.0899, 0.49, 0.6985], ["O", 0.6412, 0.1798, 0.6173], ["O", 0.3668, 0.662, 0.5234], ["O", 0.8347, 0.0471, 0.0582], ["O", 0.4796, 0.2819, 0.8428], ["O", 0.5602, 0.3905, 0.6362], ["O", 0.777, 0.8941, 0.8719], ["O", 0.8206, 0.2124, 0.3391], ["O", 0.5485, 0.4766, 0.0164], ["O", 0.5974, 0.3369, 0.2891], ["Ba", 0.4086, 0.6681, 0.317], ["Ba", 0.2459, 0.0188, 0.3], ["Ba", 0.442, 0.1366, 0.5503], ["Zr", 0.6917, 0.0203, 0.9495], ["O", 0.1149, 0.5458, 0.1015], ["O", 0.5698, 0.9138, 0.9162], ["O", 0.133, 0.2436, 0.3887], ["O", 0.6529, 0.6755, 0.9094], ["O", 0.4042, 0.1716, 0.3569], ["O", 0.1901, 0.7742, 0.9438], ["Ba", 0.7266, 0.0444, 0.2571], ["Ba", 0.4856, 0.5075, 0.8173], ["O", 0.9644, 0.419, 0.3617], ["Ba", 0.4078, 0.1152, 0.009], ["Zr", 0.9759, 0.1808, 0.352], ["Zr", 0.0389, 0.9856, 0.5376], ["Zr", 0.6264, 0.6072, 0.0522], ["O", 0.9801, 0.7053, 0.9911], ["O", 0.2689, 0.6995, 0.1629], ["O", 0.7868, 0.5279, 0.4673], ["O", 0.1144, 0.8858, 0.43]]}, "structure_after_r2scan": {"lattice_angstrom": [[12.31, -0.012, -0.204], [-0.012, 12.333, -0.083], [-0.204, -0.083, 12.392]], "sites_fractional": [["Zr", 0.1574, 0.2276, 0.5463], ["Ba", 0.9504, 0.7929, 0.7844], ["O", 0.1224, 0.5123, 0.5285], ["Ba", 0.7319, 0.5421, 0.672], ["O", 0.2644, 0.5126, 0.7491], ["O", 0.0003, 0.1785, 0.9412], ["O", 0.3926, 0.2959, 0.1253], ["Ba", 0.6208, 0.2912, 0.0286], ["O", 0.0995, 0.3153, 0.6697], ["Zr", 0.4373, 0.3074, 0.2788], ["O", 0.9341, 0.4987, 0.6338], ["O", 0.9002, 0.9013, 0.5042], ["Ba", 0.2766, 0.9745, 0.7107], ["Zr", 0.6481, 0.8002, 0.8027], ["O", 0.9863, 0.0236, 0.3334], ["O", 0.0212, 0.2132, 0.1934], ["O", 0.1938, 0.0716, 0.5478], ["O", 0.7691, 0.5889, 0.1197], ["O", 0.2616, 0.0977, 0.8675], ["Zr", 0.9743, 0.8408, 0.3391], ["Ba", 0.8352, 0.8023, 0.0821], ["O", 0.5639, 0.8869, 0.6868], ["Ba", 0.7584, 0.7386, 0.4617], ["O", 0.2605, 0.9987, 0.1021], ["Ba", 0.1182, 0.9982, 0.9651], ["O", 0.8194, 0.8429, 0.2881], ["Zr", 0.1162, 0.7037, 0.0836], ["O", 0.9721, 0.6829, 0.4165], ["O", 0.9886, 0.154, 0.5259], ["Zr", 0.4989, 0.9142, 0.4122], ["Ba", 0.3619, 0.4607, 0.5489], ["Zr", 0.9574, 0.5252, 0.4719], ["Zr", 0.4592, 0.7666, 0.6119], ["Ba", 0.3413, 0.5097, 0.0832], ["O", 0.3059, 0.2688, 0.6075], ["O", 0.5503, 0.6697, 0.7014], ["O", 0.0688, 0.9347, 0.6824], ["Ba", 0.7863, 0.4281, 0.2498], ["O", 0.3547, 0.4403, 0.3236], ["O", 0.0427, 0.4307, 0.8392], ["O", 0.101, 0.6548, 0.7369], ["Ba", 0.7351, 0.9914, 0.6201], ["Ba", 0.1386, 0.4021, 0.2585], ["Ba", 0.393, 0.8273, 0.0611], ["O", 0.738, 0.3772, 0.8035], ["O", 0.5272, 0.6874, 0.1513], ["O", 0.3235, 0.7704, 0.7185], ["Ba", 0.9257, 0.2672, 0.7705], ["O", 0.83, 0.3183, 0.0664], ["O", 0.3661, 0.6297, 0.9272], ["O", 0.6209, 0.0159, 0.4364], ["O", 0.3968, 0.9233, 0.5317], ["O", 0.5504, 0.7713, 0.4626], ["Zr", 0.25, 0.6745, 0.8223], ["Ba", 0.7017, 0.3086, 0.4743], ["Zr", 0.6212, 0.2778, 0.7515], ["O", 0.0345, 0.8003, 0.1933], ["O", 0.4184, 0.8895, 0.2778], ["O", 0.609, 0.0822, 0.0787], ["O", 0.7647, 0.7552, 0.6938], ["O", 0.6857, 0.1482, 0.859], ["Ba", 0.1688, 0.7212, 0.5442], ["Zr", 0.9167, 0.1855, 0.0694], ["Ba", 0.2605, 0.2929, 0.8184], ["Ba", 0.9238, 0.5042, 0.9817], ["Zr", 0.0915, 0.4887, 0.701], ["O", 0.6602, 0.1804, 0.626], ["O", 0.3645, 0.6642, 0.5193], ["O", 0.8317, 0.0425, 0.0616], ["O", 0.4887, 0.2906, 0.8421], ["O", 0.5668, 0.3882, 0.635], ["O", 0.7771, 0.8984, 0.8684], ["O", 0.8206, 0.2127, 0.329], ["O", 0.5454, 0.4796, 0.024], ["O", 0.5942, 0.3378, 0.2928], ["Ba", 0.4087, 0.666, 0.3165], ["Ba", 0.2383, 0.0195, 0.3022], ["Ba", 0.4525, 0.1419, 0.5535], ["Zr", 0.6889, 0.02, 0.9524], ["O", 0.1036, 0.5438, 0.0948], ["O", 0.5725, 0.9047, 0.9219], ["O", 0.1375, 0.2442, 0.388], ["O", 0.655, 0.6703, 0.9085], ["O", 0.4041, 0.1747, 0.3598], ["O", 0.1878, 0.7722, 0.9426], ["Ba", 0.7263, 0.0389, 0.259], ["Ba", 0.4905, 0.5126, 0.8191], ["O", 0.9659, 0.4077, 0.3618], ["Ba", 0.4008, 0.1119, 0.0235], ["Zr", 0.9767, 0.1833, 0.3513], ["Zr", 0.0368, 0.9892, 0.5353], ["Zr", 0.624, 0.6131, 0.055], ["O", 0.9745, 0.7083, 0.9837], ["O", 0.267, 0.6942, 0.1584], ["O", 0.7881, 0.5237, 0.4592], ["O", 0.114, 0.8835, 0.4334]]}, "run_times": ["r²SCAN and HSE06 on the channel's crystal in our DFT code (4 atoms): 11 s on 16 vCPUs (Intel Xeon).", "melt, quench and vibrations of the glass with PET-MAD, 6 runs (96 atoms): 1,481 to 2,166 s each on 4 vCPUs (AMD EPYC).", "r²SCAN relaxation of the glass in our DFT code, 6 runs (96 atoms): 141 to 1,249 s each on 16 vCPUs (AMD EPYC, Intel Xeon).", "levels of the glass in our DFT code, once with HSE06 and twice with dielectric-dependent PBE0, 6 runs (96 atoms): 298 to 543 s each on 16 vCPUs (AMD EPYC, Intel Xeon).", "melt and quench of the insulator on the channel with PET-MAD, 10 runs (273 atoms): 632 to 1,555 s each on 16 vCPUs (AMD EPYC, Intel Xeon).", "r²SCAN relaxation of the stack in our DFT code, 10 runs (363 atoms): 518 to 1,378 s each on 16 vCPUs (AMD EPYC, Intel Xeon)."]}